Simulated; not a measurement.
{"material": "amorphous Co₆₄P₂₂Nb₁₄", "nominal_atomic_percent": {"Co": 64.0, "Nb": 14.0, "P": 22.0}, "how_its_cells_were_made": "The learned potential PET-OMat-S 1.0 cooled 4 melts of about 100 atoms (starting temperature 1800 to 2100 K) at 20 to 23 K/ps, with its pressure corrected to DFT's, to 45% of their starting temperature, and then to 300 K in a few ps. VASP, in r²SCAN at one k-point, with collinear spin from a ferromagnetic start, then relaxed each glass's atoms and volume at 0 K. So fast a quench leaves more disorder than a real glass has, and the composition may really crystallise or unmix.", "cell": "Number 3 of 4. One cell's values scatter about the glass's.", "atoms_in_the_cell": {"Co": 64, "Nb": 14, "P": 22}, "structure": {"method": "A learned potential's quench, relaxed in r²SCAN by VASP.", "cubic_cell_side_angstrom": 10.572, "positions_angstrom": {"Co": [[2.77, 2.84, 0.03], [4.36, 5.51, 7.92], [9.73, 5.82, 8.63], [9.44, 2.16, 3.06], [7.71, 1.99, 1.23], [8.17, 8.8, 3.52], [2.45, 4.57, 5.99], [1.37, 0.85, 0.95], [9.88, 8.06, 6.98], [8.95, 10.41, 7.36], [10.33, 5.54, 1.34], [3.8, 4.35, 3.77], [0.31, 4.0, 7.61], [0.19, 3.44, 5.17], [3.02, 8.26, 3.35], [2.88, 2.47, 2.29], [1.53, 0.31, 7.45], [5.74, 9.18, 10.55], [2.72, 3.55, 8.3], [6.83, 4.46, 4.81], [4.82, 4.1, 5.87], [1.78, 9.05, 1.39], [0.98, 7.28, 2.67], [2.38, 6.32, 4.4], [1.91, 9.64, 9.65], [2.58, 6.59, 0.97], [8.34, 6.73, 5.13], [3.13, 7.34, 9.05], [10.26, 9.77, 0.07], [9.73, 1.95, 6.84], [8.67, 4.55, 6.48], [0.53, 0.64, 5.13], [6.19, 10.13, 4.5], [9.24, 4.76, 3.87], [6.27, 6.23, 6.46], [5.21, 2.38, 1.12], [6.96, 2.12, 3.71], [8.52, 0.57, 5.04], [6.01, 0.21, 2.04], [8.52, 0.88, 9.44], [6.53, 10.32, 8.32], [8.24, 6.22, 0.09], [5.59, 8.15, 2.61], [3.35, 7.08, 6.45], [9.4, 7.91, 1.45], [4.85, 3.99, 9.89], [4.83, 6.4, 4.59], [1.71, 5.83, 7.96], [6.75, 4.31, 0.83], [1.16, 8.6, 4.98], [4.02, 4.51, 1.45], [2.4, 2.38, 4.74], [9.08, 3.93, 10.31], [1.69, 8.33, 7.4], [0.92, 4.64, 10.01], [6.89, 2.7, 9.48], [3.81, 1.75, 6.79], [8.06, 10.01, 0.97], [7.51, 8.8, 6.45], [5.13, 8.54, 6.26], [4.76, 1.61, 9.21], [2.3, 0.14, 3.22], [5.78, 7.64, 8.39], [0.41, 3.05, 1.2]], "Nb": [[0.4, 2.01, 9.31], [3.72, 0.31, 0.86], [4.04, 9.64, 8.36], [4.65, 1.87, 4.16], [0.29, 6.05, 5.84], [6.95, 2.04, 6.78], [1.29, 4.5, 3.15], [5.3, 6.53, 0.12], [8.27, 8.49, 9.25], [10.41, 9.97, 2.78], [7.25, 6.06, 2.71], [0.53, 7.35, 10.08], [3.1, 10.04, 5.52], [7.0, 5.1, 8.73]], "P": [[8.76, 3.98, 1.88], [8.75, 3.2, 8.31], [3.59, 8.51, 0.19], [0.97, 1.87, 3.19], [9.71, 1.21, 0.77], [6.37, 0.68, 10.41], [7.22, 8.0, 1.07], [3.04, 5.24, 9.89], [2.69, 1.09, 9.14], [5.83, 3.86, 2.88], [4.11, 6.45, 2.54], [5.39, 0.19, 6.45], [9.61, 6.88, 3.38], [8.59, 2.88, 4.99], [0.04, 9.54, 8.47], [8.25, 6.73, 7.3], [5.08, 3.33, 7.86], [9.66, 9.32, 5.26], [7.97, 0.39, 2.95], [1.48, 2.32, 6.68], [6.49, 7.84, 4.64], [4.37, 9.98, 3.22]]}}, "density": {"method": "The volume that VASP's r²SCAN gave after the learned potential's quench.", "known_error": "Against 31 measured amorphous metals it was 3% high on average, and its root-mean-square error in a change was 9%.", "g_per_cm3": 8.09}}